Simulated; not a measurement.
{"series": "Capture at the (0/-1) level of O_i in germanium, alone and with a neighbouring defect", "what_changes": "the neighbour", "about": "These values are gathered from the members' own records, and the series may have further members that aren't given here. A pair of members is compared in the methods that have both. The methods disagree on it if two put it in opposite orders, each by more than any stated margin, and it's otherwise too close to tell if one is within that margin. Signs are counted likewise. A percentage is null where the mean size is within the margin. Agreement between methods doesn't show that they're right.", "quantities": [{"quantity": "the level above the valence band, in eV", "methods_and_checks": ["DFT, in supercells of 120 to 224 sites, with the screened hybrid HSE06, r²SCAN with 1/ε∞ of exact exchange (DD-r²SCAN), the middle-range hybrid HISS and plain r²SCAN. Each has its own band edges and its own curves, along the line between the two charges' minima. A small v is a vacancy. HSE06's levels passed their lab check, missing 55 measured ones, mostly in Si, Ge and GaN, by 0.13 eV on average (10% of the gap), while HISS's and r²SCAN's failed it. HSE06's differences within a host missed by 0.14 eV, nearly their own mean size, its only three in oxides were about 0.4 eV too shallow, and no gate oxide or silicon nitride was checked."], "members": [{"member": "v_Ge–O_i", "HSE06": 0.33, "HISS": 0.44, "r²SCAN": 0.15}, {"member": "N_Ge–O_i", "HSE06": 0.35, "DD-r²SCAN": 0.33, "HISS": 0.58, "r²SCAN": 0.19}, {"member": "Bi_Ge–O_i", "note": "0 is never the stable charge. Its own record has further notes.", "HSE06": 0.35, "HISS": 0.64, "r²SCAN": 0.18}]}, {"quantity": "the mean of the two charges' relaxation energies, in eV", "methods_and_checks": ["DFT, in supercells of 120 to 224 sites, with the screened hybrid HSE06, r²SCAN with 1/ε∞ of exact exchange (DD-r²SCAN), the middle-range hybrid HISS and plain r²SCAN. Each has its own band edges and its own curves, along the line between the two charges' minima. A small v is a vacancy. These missed their lab check: 20 in HSE06, mostly in GaN, were too large by 0.17 eV on average (53% of their mean), as an offset and not a factor, though changes within a host were good to 28%."], "members": [{"member": "v_Ge–O_i"}, {"member": "N_Ge–O_i", "note": "HSE06's, DD-r²SCAN's and r²SCAN's rest on an extended curve."}, {"member": "Bi_Ge–O_i", "note": "0 is never the stable charge. Its own record has further notes."}]}, {"quantity": "the classical barrier to capturing an electron, in eV, where the level is in the gap and the curves give one under 2.5", "methods_and_checks": ["DFT, in supercells of 120 to 224 sites, with the screened hybrid HSE06, r²SCAN with 1/ε∞ of exact exchange (DD-r²SCAN), the middle-range hybrid HISS and plain r²SCAN. Each has its own band edges and its own curves, along the line between the two charges' minima. A small v is a vacancy. These missed their lab check: half of 16 in HSE06 were 0.12 to 2.3 eV where the measured activation energy is under 0.09, so a high one doesn't show that the real capture is slow."], "members": [{"member": "v_Ge–O_i", "note": "HSE06's, DD-r²SCAN's and r²SCAN's rest on an extended curve."}, {"member": "N_Ge–O_i", "note": "HSE06's and HISS's rest on an extended curve.", "HSE06": 0.02, "DD-r²SCAN": 0.02, "HISS": 0.02, "r²SCAN": 0.0}, {"member": "Bi_Ge–O_i", "note": "0 is never the stable charge. Its own record has further notes. HSE06's and r²SCAN's rest on an extended curve.", "HSE06": 0.0, "DD-r²SCAN": 0.0, "HISS": 0.0, "r²SCAN": 0.01}]}, {"quantity": "the classical barrier to capturing a hole, in eV, where the level is in the gap and the curves give one under 2.5", "methods_and_checks": ["DFT, in supercells of 120 to 224 sites, with the screened hybrid HSE06, r²SCAN with 1/ε∞ of exact exchange (DD-r²SCAN), the middle-range hybrid HISS and plain r²SCAN. Each has its own band edges and its own curves, along the line between the two charges' minima. A small v is a vacancy. These missed their lab check: half of 16 in HSE06 were 0.12 to 2.3 eV where the measured activation energy is under 0.09, so a high one doesn't show that the real capture is slow."], "members": [{"member": "v_Ge–O_i", "note": "HSE06's, DD-r²SCAN's, HISS's and r²SCAN's rest on an extended curve.", "r²SCAN": 0.04}, {"member": "N_Ge–O_i", "note": "HSE06's, DD-r²SCAN's, HISS's and r²SCAN's rest on an extended curve.", "HSE06": 0.0, "DD-r²SCAN": 0.0, "HISS": 0.02, "r²SCAN": 0.01}, {"member": "Bi_Ge–O_i", "note": "0 is never the stable charge. Its own record has further notes. HSE06's, DD-r²SCAN's and r²SCAN's rest on an extended curve.", "HSE06": 0.04, "DD-r²SCAN": 0.04, "r²SCAN": 0.0}]}]}